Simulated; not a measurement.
{"formula": "Li3BS3", "space_group": "Pnma", "property": "orbital make-up of the electronic states", "method": {"name": "r²SCAN, with Löwdin's projections of the states", "program": "our DFT code", "known_error": "In our tests on 61 crystals, our DFT code and VASP agreed within 0.05 eV on a centre and 1 point on a share nine times in ten, but another choice of orbitals often changes a share by 10 to 60% of itself, and typically moves a centre by 0.1 eV, or by 0.3 for an early metal's d and 0.7 for a metal's p."}, "notes": ["Our DFT code projects the states on free atoms' orbitals, made orthogonal by Löwdin's method, and our own script averages over energy, so counts and shares are approximate.", "A shell's centre is the mean energy of the middle 80% of its filled states, over all its element's atoms, and its marks are the means around their 10% and 90% points. Its count includes its share of the bonds, so a formally empty shell has one too.", "Energies are from the valence-band top, and states are counted down to −17 eV. A shell may have gaps between its marks, so its centre is a mean and needn't be a level. Weight in a distant band can pull a mark far out, and the centre too.", "The shares of the highest filled and the lowest empty state are means over any states that are degenerate with them. Those within 0.3 eV can differ, since a flatter band nearby can outweigh that state.", "The rest of the states lies in shells that aren't named, such as most elements' outer s, or in no orbital, as between the atoms. Most metals' empty p shells aren't projected on, so their neighbours' counts and shares take in part of that weight.", "The remaining notes are on the crystal's structure and ground state.", "The gap in r²SCAN is typically 20 to 30% too narrow, by our tests."], "caution": "The crystal's structure or ground state is in some doubt; see the notes after the results.", "structure": {"cell": {"a": 8.117, "b": 10.099, "c": 6.164}, "sites": [["Li", "4c", 0.0045, 0.25, 0.0479], ["Li", "8d", 0.17, 0.5095, 0.6039], ["B", "4c", 0.3809, 0.25, 0.8824], ["S", "4c", 0.2976, 0.25, 0.1584], ["S", "8d", 0.078, 0.5939, 0.2417]], "relaxed_in": "r²SCAN", "starting_structure": "a measured one from the Crystallography Open Database"}, "values": {"filled_shells": {"B 2p": {"electrons_per_atom": 2.3, "centre_eV": null, "lower_mark_eV": null, "upper_mark_eV": -2.5}, "S 3p": {"electrons_per_atom": 4.9, "centre_eV": -1.88, "lower_mark_eV": -4.5, "upper_mark_eV": -0.4}}, "shares_within_0.3_eV_of_the_valence_band_top_percent": {"S 3p": 97, "the rest": 2}, "shares_within_0.3_eV_of_the_conduction_band_bottom_percent": {"B 2p": 58, "S 3p": 20, "the rest": 21}, "shares_of_the_highest_filled_state_percent": {"S 3p": 98, "the rest": 1}, "shares_of_the_lowest_empty_state_percent": {"B 2p": 58, "S 3p": 18, "the rest": 24}}, "ground_state": {"method": "r²SCAN", "program": "our DFT code", "energy_above_hull_meV_per_atom": 0, "magnetic_order": "none"}, "notes_on_the_results": {"notes": ["Part of B 2p lies far down, among the s bands, which pull its lower mark down to −11.9 eV, and can pull its centre too, which comes out at −6.01 eV, so neither is given as a value.", "The remaining notes are on the crystal's structure and ground state.", "Only estimates put some other structures of this formula higher, so one may still be lower. They rest partly on a stored DFT result in ABINIT's r²SCAN, shifted by a fit to the scale of our DFT code's r²SCAN, and partly on a structure that a learned potential relaxed, and DFT didn't."]}, "run_times": {"this_property": ["Our DFT code, r²SCAN single point with density of states (28 atoms, 36 k-points, 378-point k-mesh for the density of states): 20 s on 16 vCPUs (AMD EPYC)."]}}